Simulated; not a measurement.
{"formula": "Ba2OBr2", "space_group": "Ibam", "property": "lattice thermal conductivity", "of": {"temperature_K": 600}, "method": {"name": "the phonons' Boltzmann equation with three-phonon, four-phonon and isotope scattering, and wave-like tunnelling between branches, on forces from r²SCAN+rVV10", "program": "The DFT code, phono3py 4.13 and FourPhonon 1.3, with our own scripts for the force constants", "known_error": "In our tests near 300 K, some in PBEsol, crystals that were too anharmonic for this method or had imaginary modes came out at 0.3 to 4 times the measured value."}, "notes": ["The crystal is taken as perfectly ordered, and any mixing of its elements on one kind of site, as in a solid solution, would usually lower the conductivity, and greatly if their masses differ widely.", "Wavevectors q are in the reciprocal axes of the conventional cell. After ≡ comes the shortest equivalent one.", "The remaining notes are on the crystal's structure and ground state.", "The gap in r²SCAN+rVV10 is typically 20 to 30% too narrow, by our tests."], "caution": "Some of these results are doubtful; see the notes after them.", "values": {"conductivity_W_per_m_K": null}, "structure": {"cell": {"a": 7.181, "b": 13.111, "c": 6.575}, "sites": [["Ba", "8j", 0.187, 0.099, 0], ["O", "4a", 0, 0, 0.25], ["Br", "8j", 0.1551, 0.3527, 0]], "relaxed_in": "r²SCAN+rVV10", "starting_structure": "a calculated one from the Materials Project"}, "ground_state": {"method": "r²SCAN+rVV10", "program": "dft", "energy_above_hull_meV_per_atom": 0, "magnetic_order": "none"}, "notes_on_the_results": {"notes": ["The conductivity isn't settled, since at 600 K the calculated widths of its phonons are on average 8.1% of their frequencies, and we trust this perturbation theory only up to 8%. The fitted force constants give no imaginary phonon.", "The solution itself came to 0.64 W/(m K), as a mean over directions. That and the figures below may be far off, and count as no values. In our tests, crystals that were too anharmonic mostly came out at 0.4 to 0.9 times their measured conductivities, but CuI at 4 times. The force constants were fitted to the forces in 128 randomly displaced supercells, with Born charges found by perturbation theory with r²SCAN.", "By direction, the solution came to 0.54 W/(m K) along a, 0.44 along b and 0.93 along c.", "The heat capacity is 1.32 MJ/(m³ K). In displacements as large as classical thermal motion's, the cubic forces are 29% of the harmonic ones. The strongest bonds set that figure, which says little of a loosely held atom. Over all the modes, most of which carry little heat, the phonons' widths are on average 8.1% of their frequencies. Four-phonon collisions make 21% of the scattering of those that carry the heat.", "Half of the heat is carried by phonons below 35 cm⁻¹, and nine tenths below 313, in a spectrum that reaches 421 and whose widest gap runs from 170 to 250. Half is carried by free paths of over 3.9 nm, in modes that hold 2.3% of the heat capacity. Half is carried by phonons that are faster than 1.6 km/s, and half by those that live longer than 2.3 ps. These medians follow whichever modes still carry the heat, so more scattering can raise them. Those figures are of the mean over directions. In the worst one, half of the heat is carried by modes that hold 0.35% of the heat capacity, and the carriers' velocities have a median component that way of 1.2 km/s, and their lifetimes a median of 3.4 ps. In the best, those are 2.6%, 1.4 km/s and 1.8 ps.", "By frequency, in steps of 50 cm⁻¹ from zero, the shares of the heat are 65, 16, 6, 1, 0, 1, 5 and 5%, with 1% above 400. By branch, counted from the lowest at each wavevector, the first 6 carry 19, 22, 22, 4, 3 and 2%, and the other 24 together 28%.", "These are the 8 modes with the largest shares of the heat on this mesh of 990 wavevectors, each with its number of equivalent wavevectors, its frequency, speed and lifetime, and their joint share: branch 2 at q = (0, 1/5, 0), ×2, 7 cm⁻¹, 1.3 km/s, 90 ps, 1.6%; branch 3 at q = (1/9, 1/5, 1/11), ×8, 26 cm⁻¹, 2.9 km/s, 5.9 ps, 1.6%; branch 3 at q = (0, 1/5, 1/11), ×4, 20 cm⁻¹, 2.9 km/s, 9.1 ps, 1.4%; branch 1 at q = (1/9, 0, 1/11), ×4, 9 cm⁻¹, 1.4 km/s, 36 ps, 1.4%; branch 2 at q = (1/9, 1/5, 0), ×4, 11 cm⁻¹, 1.6 km/s, 26 ps, 1.3%; branch 1 at q = (1/9, 0, 0), ×2, 7 cm⁻¹, 1.3 km/s, 64 ps, 1.3%; branch 3 at q = (1/9, 1/5, 0), ×4, 23 cm⁻¹, 3.0 km/s, 7.4 ps, 1.3%; branch 2 at q = (1/9, 0, 0), ×2, 9 cm⁻¹, 1.8 km/s, 36 ps, 1.3%. The modes nearest Γ also stand for the longer waves that the mesh misses, so their shares, and those of the lowest frequencies, depend on the mesh. The four-phonon rates are sampled at random, so the lifetime and share of a mode that is scattered mostly that way can be far off.", "It would be 23% higher without four-phonon scattering, the same with one isotope of each element, and 1% lower by relaxation times, which treat every collision as resisting the flow. Tunnelling between modes gives 28% of it, or 0.18 W/(m K), which is left out of the shares of the heat above. Our own correction for the longest sound waves, which phono3py's mesh samples poorly, gives 7% of the conductivity. In grains of 100 nm, whose walls scatter every phonon, it is 0.59 W/(m K), or 92% as much. Of the heat in those grains, tunnelling aside, half is carried below 37 cm⁻¹ and nine tenths below 320, and the lowest three branches carry 59%. With the bulk crystal's tunnelling, the conductivity within such a grain is 0.49 W/(m K) along a, 0.40 along b and 0.87 along c. Tunnelling isn't calculated again for the mean values without four-phonon scattering, with one isotope of each element and in grains, but is held at 0.18 W/(m K).", "By the fitted force constants, the lowest optical mode at Γ is 58 cm⁻¹, with 94% of its kinetic energy on Ba; and the lowest mode of the waves that double the cell, at the zone-boundary point q = (0, 0, 1) ≡ (0, 1, 0), is 18 cm⁻¹, moving the atoms mostly along c, with 63% of its kinetic energy on Ba and 33% on Br. Under 40 cm⁻¹ the fit can be off by tens of cm⁻¹, and can hide a weak instability.", "At 600 K its phonons are strongly damped. Heat then also shifts their frequencies, which is left out, and can change the value by a third or more.", "A separate calculation of its harmonic spectrum, by frozen waves, found no imaginary mode at its own wavevectors."]}, "run_times": {"this_property": ["Drawing of randomly displaced supercells: 2 s on 4 vCPUs (AMD EPYC).", "r²SCAN+rVV10 single point, 46 runs: from 6 s (40 atoms, 4 k-points) to 19 s (50 atoms, 9 k-points) on 16 vCPUs (AMD EPYC), summing to 8.2 min.", "r²SCAN+rVV10 single point, 86 runs: from 9 s (30 atoms, 2 k-points) to 28 s (50 atoms, 2 k-points) on 4 vCPUs (AMD EPYC), summing to 26 min.", "r²SCAN DFPT permittivity and Born charges with their ground state (10 atoms, 32 k-points, further k-points of its own for the field's response): 11 s on 16 vCPUs (AMD EPYC).", "phono3py and FourPhonon, phonon Boltzmann transport with three-phonon scattering and randomly sampled four-phonon processes, after a fit of force constants to given forces (10 atoms, 990 three-phonon q-points): 4.9 min on 16 vCPUs (AMD EPYC).", "Together these used 5.3 vCPU-hours."]}}